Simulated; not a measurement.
{"formula": "HfRh3", "space_group": "Pm-3m", "property": "the elastic constants, and the bulk, shear and Young's moduli, in HSE06", "method": {"name": "small strains in HSE06, starting from the crystal as relaxed in HSE06", "program": "dft", "run_in": "HSE06", "as_run": ["The DFT code strained the relaxed crystal in HSE06. Its stresses are corrected for a coarse k-mesh by runs of r²SCAN. r²SCAN has next to no gap there, so that correction is rough."], "in_general": "The crystal is relaxed in HSE06, with D3 dispersion if its ground state is in HSE06+D3 or has layers, chains or molecules, and strained slightly along each independent direction, in its magnetic order. Each cell's atoms are relaxed on a coarse k-mesh, and r²SCAN's change of stress on a fine one corrects for that, except in magnetic, correlated or nearly gapless insulators. The moduli are Hill's means at 0 K. The DFT code relaxes the crystal and each strained cell's atoms, and gives the stresses. Our own scripts combine them and fit the constants."}, "caution": "Some of these results are doubtful; see the notes after them.", "values": {"bulk_modulus_in_HSE06_in_GPa": 245, "shear_modulus_in_HSE06_in_GPa": 139, "Young's_modulus_in_HSE06_in_GPa": 350}, "structure": {"cell": {"a": 3.904}, "sites": [["Hf", "1a", 0, 0, 0], ["Rh", "3c", 0, 0.5, 0.5]], "relaxed_in": "HSE06", "starting_structure": "a measured one from the Crystallography Open Database"}, "notes_on_the_results": {"notes": ["The DFT code strained the relaxed crystal in HSE06. Its stresses are corrected for a coarse k-mesh by runs of r²SCAN. r²SCAN has next to no gap there, so that correction is rough.", "Elastic constants in GPa (atoms relaxed under strains of about 2%): C₁₁ = 381, C₁₂ = 177, C₄₄ = 170.", "A polycrystal, by Hill's mean: bulk modulus 245 GPa, shear modulus 139 GPa, Young's modulus 350 GPa, Poisson's ratio 0.26.", "With 686 k-points on the coarse mesh in place of 500, the bulk and shear moduli are 245 and 138 GPa, and single strains' stiffnesses move by up to 1%.", "Held at the hybrid's lattice and not its own, and with its atoms relaxed, r²SCAN gives a bulk modulus of 250 GPa and a shear modulus of 130 GPa."], "on_the_method": {"caveats": ["With 686 k-points on the coarse mesh in place of 500, the bulk and shear moduli are 245 and 138 GPa, and single strains' stiffnesses move by up to 1%."]}}, "run_times": {"this_calculation": ["r²SCAN relaxation in a fixed cell for the elastic constants, 3 runs (4 atoms, 19×19×19 k-mesh, 1 step): 4 to 32 s each on 16 vCPUs, summing to 52 s.", "HSE06 relaxation in a fixed cell for the elastic constants, 2 runs (4 atoms, 500 k-points, 1 step): 37 to 63 s each on 16 vCPUs.", "r²SCAN single point for the elastic constants, 4 runs (4 atoms): from 7 s to 12 s (both of those: 500 k-points) on 4 vCPUs, summing to 39 s.", "r²SCAN single point for the elastic constants, 2 runs (4 atoms, 19×19×19 k-mesh): 8 to 20 s each on 16 vCPUs.", "HSE06 single point for the elastic constants, 2 runs (4 atoms, 686 k-points): 72 s to 2.2 min each on 16 vCPUs.", "Together these used 1.8 vCPU-hours."]}}